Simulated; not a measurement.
{"formula": "Rb2SnBr3Cl", "space_group": "Immm", "property": "spin–orbit splittings at the band edges", "method": {"name": "r²SCAN with spin–orbit coupling", "program": "dft", "known_error": "In our tests on 11 semiconductors with no atom heavier than tellurium, r²SCAN's split-off energies were typically 5% under the measured ones (in Carrier and Wei, arXiv:cond-mat/0403409), while its gaps are usually too narrow, and its spin splittings have had only one test against measurement (Sakano et al., arXiv:1205.3005)."}, "notes": ["The bands, and so the gap, were made self-consistent with spin–orbit coupling, with no atom moved.", "The crystal has an inversion, which with time reversal keeps every level twofold, so no band's spins are split.", "Coordinates of k are in the reciprocal axes of the conventional cell.", "The remaining notes are on the crystal's structure and ground state.", "The gap of a halide in r²SCAN+rVV10 is typically 25 to 35% too narrow, by our tests.", "With spin–orbit coupling a gap in r²SCAN+rVV10 is usually too narrow, so it needn't be nearer the real one than the gap without."], "structure": {"cell": {"a": 5.463, "b": 5.696, "c": 17.275}, "sites": [["Rb", "4i", 0, 0, 0.3632], ["Sn", "2a", 0, 0, 0], ["Br", "2d", 0.5, 0, 0.5], ["Br", "4i", 0, 0, 0.1698], ["Cl", "2b", 0, 0.5, 0.5]], "relaxed_in": "r²SCAN+rVV10", "starting_structure": "a calculated one from the Alexandria database"}, "values": {"r²SCAN_gap_without_the_coupling_eV": 1.27, "r²SCAN_gap_with_the_coupling_eV": 1.14, "valence_top_at": "zone-boundary point k = (0.5, 0.5, 0)", "conduction_bottom_at": "zone-boundary point k = (0.5, 0.5, 0)", "valence_spin_splitting_meV": 0, "valence_spin_splitting_coefficient_α_eV_Å": 0, "conduction_spin_splitting_meV": 0, "conduction_spin_splitting_coefficient_α_eV_Å": 0}, "ground_state": {"method": "r²SCAN+rVV10", "program": "dft", "energy_above_hull_meV_per_atom": 65, "magnetic_order": "none"}, "notes_on_the_results": {"notes": ["Without the coupling, neither edge is a threefold level that lies clear of the other bands, so no split-off energy is given."]}, "run_times": {"this_property": ["r²SCAN single point, 2 runs (7 atoms): 8 s (36 k-points) and 16 s (147 k-points) on 4 vCPUs (Intel Xeon).", "r²SCAN single point with band energies, 3 runs (7 atoms, 36 k-points): from 8 s (bands at 22 k-points) to 19 s (bands at 45 k-points) on 4 vCPUs (Intel Xeon), summing to 43 s.", "r²SCAN+SOC single point with band energies (7 atoms, 36 k-points, with a search for the band edges over many further k-points): 13 s on 16 vCPUs (Intel Xeon).", "Together these used 7.9 vCPU-minutes."]}}